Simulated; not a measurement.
{"formula": "BPO4", "space_group": "P3_121", "property": "Seebeck coefficient against doping and temperature", "of": {"carriers": "electrons"}, "method": {"name": "Boltzmann equation at a constant relaxation time, on HSE06's bands with spin–orbit coupling, as our own script fitted them to its levels and r²SCAN's", "program": "The DFT code and BoltzTraP2 26.3.1", "known_error": "In our only tests with gaps over 1 eV in r²SCAN, on three oxides and TiCoSb, whose gaps reach 2.2 eV, it fell short of all 14 measured coefficients, typically by a third. Our checks add no k-points between the lines that a note describes, so a value can occasionally be off by several times what they show, above all where many bands cross near an edge, as in a supercell."}, "notes": ["Each mass is that of one parabolic band with as many electrons and the same conductivity or Seebeck coefficient.", "The values without an axis are for grains of all orientations side by side.", "While one sign of carrier conducts, the coefficient depends on how the relaxation time changes with energy, and not on its length. The second set of values has scattering in proportion to the density of states, which in doped crystals missed measurements by more, nearly always falling short, and sometimes had the wrong sign.", "The highest power factor is sought among the dopings of 10¹⁷ to 10²¹ per cm³ that give the coefficient the carriers' own sign, and leave the Fermi level within 0.5 eV of the gap.", "Doping only moves the Fermi level in the static crystal's bands, which is crude at 10²¹ per cm³. Phonon drag and polarons are left out, and whether the crystal can be so doped or so heated isn't calculated.", "The remaining notes are on the crystal's structure and ground state.", "A real form can lie above another if it is made at high pressure or temperature. DFT can also misrank two forms, as r²SCAN puts rutile above anatase, and hcp Co above bcc.", "The gap in r²SCAN is typically 20 to 30% too narrow, by our tests."], "caution": "Some of these results are doubtful; see the notes after them.", "values": {"net_doping_per_cm3": [1e+18, 1e+19, 1e+20, 1e+21], "seebeck_coefficient_microvolt_per_K": {"300 K": [-415, -223, -74, null], "600 K": [-506, -310, -133, null], "900 K": [-559, -362, -176, null]}, "seebeck_coefficient_with_scattering_by_density_of_states_microvolt_per_K": {"300 K": [-370, -182, -48, null], "600 K": [-458, -263, -94, null], "900 K": [-508, -312, -131, null]}, "seebeck_coefficient_by_axis_microvolt_per_K": {"a": {"300 K": [-415, -223, -74, null], "600 K": [-506, -310, -133, null], "900 K": [-559, -362, -176, null]}, "c": {"300 K": [-415, -223, -74, null], "600 K": [-505, -310, -133, null], "900 K": [-558, -361, -175, null]}}, "conductivity_over_relaxation_time_1e18_per_ohm_m_s": {"300 K": [0.051, 0.51, 4.9, null], "600 K": [0.049, 0.49, 4.8, null], "900 K": [0.048, 0.47, 4.6, null]}, "conductivity_over_relaxation_time_by_axis_1e18_per_ohm_m_s": {"a": {"300 K": [0.05, 0.5, 4.8, null], "600 K": [0.049, 0.49, 4.7, null], "900 K": [0.047, 0.47, 4.6, null]}, "c": {"300 K": [0.052, 0.51, 4.9, null], "600 K": [0.05, 0.5, 4.8, null], "900 K": [0.048, 0.48, 4.7, null]}}, "fermi_level_above_the_conduction_band_bottom_eV": {"300 K": [-0.06, 0.01, 0.14, null], "600 K": [-0.17, -0.05, 0.12, null], "900 K": [-0.31, -0.13, 0.09, null]}, "conductivity_mass_in_electron_masses": {"300 K": [0.56, 0.56, 0.58, null], "600 K": [0.57, 0.57, 0.59, null], "900 K": [0.59, 0.59, 0.61, null]}, "seebeck_mass_in_electron_masses": {"300 K": [0.54, 0.54, 0.55, null], "600 K": [0.55, 0.55, 0.56, null], "900 K": [0.55, 0.55, 0.56, null]}, "highest_power_factor_over_relaxation_time_1e10_W_per_m_K2_s": {"300 K": 3.0, "600 K": 8.4, "900 K": 15}, "doping_at_that_power_factor_per_cm3": {"300 K": 4e+19, "600 K": 1e+20, "900 K": 2e+20}, "seebeck_coefficient_at_that_power_factor_microvolt_per_K": {"300 K": -131, "600 K": -135, "900 K": -141}, "gap_of_these_bands_eV": 9.34}, "structure": {"cell": {"a": 4.477, "c": 9.943}, "sites": [["B", "3a", 0.4661, 0, "1/3"], ["P", "3b", 0.4654, 0, "5/6"], ["O", "6c", 0.1232, 0.7183, 0.7764], ["O", "6c", 0.1358, 0.7293, 0.2812]], "relaxed_in": "r²SCAN", "starting_structure": "a measured one from the Crystallography Open Database"}, "ground_state": {"method": "r²SCAN", "program": "dft", "energy_above_hull_meV_per_atom": 27, "magnetic_order": "none"}, "notes_on_the_results": {"notes": ["The bands are r²SCAN's, corrected by a fit to HSE06's own levels at 37 k-points. Near the edges the fit misses a point that is left out of it by about 2 meV, on average.", "The bands have a gap of 9.34 eV, against a gap of 8.07 eV in r²SCAN with spin–orbit coupling.", "Within 0.3 eV of their bottom, the conduction bands have minima at Γ (one valley).", "The sums count the calculated bands' states within 1.2 eV of the band edges, with BoltzTraP2's limit on the Fermi function's argument (fd._FD_XMAX) set to 60. For the second set, our script finds the mean squared velocity at each energy in bins of 0.005 meV, on up to eight randomly shifted k-meshes.", "BoltzTraP2 interpolated the bands from 339 k-points that symmetry leaves distinct, and misses further points near the edges by about 1 meV. The crystal's lattice planes lie up to 9.9 Å apart, so each k-point near a band edge was put on a line of 12 across the zone, at right angles to those planes. As a check, the sums were repeated with lines of half as many, and with a Fourier series that is smoother from one line to the next, each time with other random shifts. That changes the given tables of Seebeck coefficients and conductivities by 5% or less, with a coefficient's size taken as at least 86 μV/K and at most 500.", "A null Seebeck coefficient at one doping is where the Fermi level would lie over 0.5 eV beyond the gap, which wasn't calculated.", "The remaining notes are on the crystal's structure and ground state.", "The crystal lies 27 meV per atom above another structure of this formula, a measured one (COD 1010299) in space group I-4."]}, "run_times": {"this_property": ["r²SCAN+SOC single point with band energies, 5 runs (18 atoms, 75 k-points): from 6 s (bands at 4 k-points) to 33 s (bands at 109 k-points) on 16 vCPUs (AMD EPYC), summing to 69 s.", "Gaussian-process model of a hybrid's correction to the bands, 3 runs: 2 s each on 4 vCPUs (AMD EPYC), summing to 6 s.", "HSE06+SOC single point with band energies, 2 runs (18 atoms, 36 k-points, light settings): 2.7 min (bands at 12 k-points) and 4.0 min (bands at 18 k-points) on 16 vCPUs (AMD EPYC).", "r²SCAN+SOC single point with band energies, 2 runs (18 atoms, 75 k-points): 36 s (bands at 117 k-points) and 68 s (bands at 116 k-points) on 16 vCPUs (Intel Xeon).", "BoltzTraP2, band interpolation and Boltzmann transport, 3 runs (18 atoms, 24 bands): from 38 s (204 irreducible k-points) to 49 s (339 irreducible k-points) on 4 vCPUs (AMD EPYC), summing to 2.2 min.", "BoltzTraP2, band interpolation and search for valleys (18 atoms, 24 bands, 112 irreducible k-points): 3 s on 4 vCPUs (AMD EPYC).", "Together these used 2.7 vCPU-hours."]}}